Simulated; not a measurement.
{"material": "amorphous SnO₂", "defect": "electrons trapped by the film itself, singly and as a closed-shell pair", "method": "These results are calculated by density functional theory, in the hybrid HSE06 unless a key names another functional. The film is modelled by 6 periodic cells, with no surface, which were chosen from 8 for a low energy and a wide gap. First the learned potential PET-MAD-S 1.6 quenched them from the melt at about 60 K/ps, with springs to keep hot anions from pairing. r²SCAN then aged each by keeping whichever of over 100 local disturbances lowered it, and r²SCAN+rVV10 relaxed it to zero stress. Plain r²SCAN then relaxed its atoms once more. Each site is one cell, with the deepest trap that was found in it at each charge. A pair can lie elsewhere than a single carrier, or switch several bonds, so U needn't be one trap's. Our plane-wave PAW DFT code relaxed each charge at fixed volume and spin, first in r²SCAN (500 eV) from distorted starts and from the neighbouring charges' structures, and then in HSE06 (450 eV) from the best of those, at the k-point (¼, ¼, ¼), with Γ too for the band edges. Spin–orbit coupling and zero-point motion are left out. Charged cells have Kumagai and Oba's correction, and vertical levels that of Gake et al., both in our own code, with the film's dielectric constants from perturbation theory in r²SCAN, at Γ in one to three of its cells.", "known_error": "In our tests, mostly on vacancies, H and main-group guests in oxides and nitrides, a site's thermodynamic level in HSE06 moved by 0.05 eV in VASP at the same structures (root mean square), by 0.2 in a cell four times as large, and by 0.2 with 60% more starts, which moved a mean of six sites by 0.1. Most hardly moved, and a few by 1 eV or more. Those starts moved HSE06's vertical levels by 0.4 eV, and formation energies in both HSE06 and r²SCAN by 0.2, apart from two sites in Si₃N₄. Where we compared them, HSE06's gaps of such cells lay from about 1.5 eV under measured ones (SiO₂ and AlN) to about 1 over (Nb₂O₅), so whether a level near an edge is in a real film's gap isn't settled.", "check_against_measurements": "In HSE06, eleven vertical levels in amorphous oxides were 0.9 eV from measured absorption, photoemission and detrapping energies (root mean square), which misses our bar of 0.6, though an absorption also has the attraction that these leave out. The error in a change was 1.2 eV, against 2.1 for predicting none. HSE06's thermodynamic levels in two silicate glasses failed against redox potentials in melts: under 80% of pairs were in order, and changes were worse than predicting none. A melt compensates each charge and these cells don't, and the errors follow the defect's charge, by about 1 eV for each unit.", "definitions": "A level is the Fermi level at which two relaxed charges are equal in energy, whatever barrier lies between them. A vertical level keeps the atoms of its first charge, and has no attraction between electron and hole. Each method's edges are its own highest filled and lowest empty levels of the same cell with nothing added. They can be tail states, and they and the film's own traps can lie on the miscoordinated atoms that a fast quench leaves. U is the level at which a charge gains an electron less that at which it loses one. A carrier counts as spread if under about half of it lies in a sphere of 15 atoms' volume. So small a cell can't hold a shallow, hydrogen-like state. A state with no unpaired electron is spin-restricted. Each method has its own state of each charge, which is the lowest that it found, except that one with a spread carrier has to be 0.7 eV lower to count. Charges that weren't tried can be lower, as the film itself can trap further carriers. A bond is any contact within 0.45 Å of the covalent radii's sum that no third atom bridges at over 80°. An atom's spin or share is that in its Voronoi cell.", "charges_tried": ["0", "−1", "−2"], "site": "6 of 6", "the_host_cells_atoms_by_number_of_bonds_in_r2scan": {"O": {"2": 8, "3": 61, "4": 1}, "Sn": {"5": 7, "6": 28}}, "structure_before_relaxing_made_from_the_r2scan_host": {"lattice_angstrom": [[11.036, -0.02, -0.331], [-0.02, 10.767, -0.171], [-0.331, -0.171, 11.378]], "positions_angstrom": {"O1": [4.85, 9.28, 6.89], "O2": [3.89, 9.91, 4.09], "O3": [2.71, 6.24, 3.47], "O4": [9.47, 9.41, 8.02], "O5": [6.16, 4.84, 8.57], "O6": [8.44, 7.43, 4.58], "O7": [1.76, 2.31, 2.91], "O8": [10.11, 1.2, 3.82], "O9": [5.57, 9.32, 1.49], "O10": [2.18, 9.19, 8.8], "O11": [1.41, 1.11, 9.73], "O12": [7.77, 2.54, 9.96], "O13": [6.33, 2.31, 7.04], "O14": [0.44, 9.58, 10.88], "O15": [3.7, 8.34, 10.75], "O16": [6.9, 0.8, 0.77], "O17": [3.95, 3.95, 4.07], "O18": [7.13, 0.04, 8.0], "O19": [1.82, 6.3, 9.83], "O20": [2.27, 10.71, 1.93], "O21": [5.94, 9.47, 9.78], "O22": [2.13, 7.87, 5.91], "O23": [10.85, 1.7, 0.72], "O24": [-0.2, 7.07, 3.4], "O25": [8.54, 2.58, 1.86], "O26": [10.04, 9.32, 5.06], "O27": [0.37, 2.41, 6.87], "O28": [5.15, 2.22, 10.38], "O29": [0.41, 4.64, 2.21], "O30": [4.96, 6.5, 1.28], "O31": [3.71, 0.07, 11.08], "O32": [8.27, 8.08, 1.56], "O33": [3.18, 2.52, 0.39], "O34": [0.71, 10.38, 7.2], "O35": [2.19, 5.55, 7.22], "O36": [7.56, 7.76, 10.46], "O37": [3.95, 7.14, 8.32], "O38": [6.51, 0.27, 5.11], "O39": [2.63, 3.28, 8.81], "O40": [7.45, 5.03, 0.3], "O41": [5.82, 8.35, 4.37], "O42": [4.09, 4.14, 6.58], "O43": [0.75, 4.85, 5.16], "O44": [4.21, 1.64, 5.51], "O45": [4.13, 0.46, 8.41], "O46": [6.8, 5.04, 5.98], "O47": [0.28, 3.77, 10.74], "O48": [0.1, 4.55, 8.33], "O49": [8.9, 5.67, 9.53], "O50": [8.75, 3.62, 7.44], "O51": [8.96, 1.18, 6.1], "O52": [8.42, 10.25, 10.65], "O53": [2.62, 5.11, 1.09], "O54": [7.68, 7.57, 7.45], "O55": [9.31, 3.83, 4.5], "O56": [1.39, 0.34, 4.61], "O57": [9.99, 1.33, 8.86], "O58": [6.19, 5.39, 3.31], "O59": [2.34, 7.82, 1.09], "O60": [9.43, 5.92, 6.42], "O61": [4.3, 4.95, 10.26], "O62": [8.78, 5.51, 2.22], "O63": [4.53, 6.48, 5.41], "O64": [-0.05, 7.38, 8.27], "O65": [10.6, 9.62, 1.99], "O66": [6.87, 2.84, 3.99], "O67": [7.91, 10.31, 2.98], "O68": [4.86, 1.07, 2.82], "O69": [10.82, 6.63, 0.1], "O70": [5.52, 3.57, 1.5], "Sn71": [4.28, 5.11, 2.45], "Sn72": [-0.12, 5.76, 9.91], "Sn73": [5.42, 0.49, 6.83], "Sn74": [8.78, 6.56, 0.27], "Sn75": [3.81, 5.01, 8.33], "Sn76": [3.31, 1.68, 9.77], "Sn77": [8.8, 1.57, 0.14], "Sn78": [7.35, 4.09, 2.28], "Sn79": [3.29, 6.45, 11.25], "Sn80": [0.55, 2.72, 8.95], "Sn81": [5.83, 10.04, 3.29], "Sn82": [1.43, 3.25, 1.09], "Sn83": [8.2, 1.77, 7.95], "Sn84": [-0.12, 0.58, 5.96], "Sn85": [6.14, 3.91, 10.3], "Sn86": [9.55, 7.96, 6.49], "Sn87": [3.93, 8.38, 5.34], "Sn88": [5.52, 3.35, 5.45], "Sn89": [7.88, 5.45, 7.72], "Sn90": [11.24, 10.25, 8.74], "Sn91": [9.36, 8.68, 3.19], "Sn92": [6.6, 6.61, 4.8], "Sn93": [8.15, 1.3, 4.24], "Sn94": [7.17, 9.48, 0.36], "Sn95": [10.37, 4.1, 6.19], "Sn96": [4.18, 9.2, 8.94], "Sn97": [2.78, 5.3, 5.3], "Sn98": [0.42, 0.61, 2.7], "Sn99": [1.91, 7.44, 7.88], "Sn100": [3.13, 1.02, 3.88], "Sn101": [5.05, 1.63, 0.93], "Sn102": [2.59, 9.67, 0.28], "Sn103": [7.71, 9.14, 8.89], "Sn104": [1.22, 6.54, 2.03], "Sn105": [10.31, 5.11, 3.42]}}, "gap_in_hse06_ev": 2.37, "gap_in_r2scan_ev": 1.29, "levels": [{"charges": "0/−1", "above_valence_edge_in_hse06_ev": null, "below_conduction_edge_in_hse06_ev": null, "notes_on_hse06": ["Here there is no value, as a carrier is spread over the cell at charge −1."]}, {"charges": "−1/−2", "above_valence_edge_in_hse06_ev": null, "below_conduction_edge_in_hse06_ev": null, "notes_on_hse06": ["Here there is no value, as a carrier is spread over the cell at charge −1 and −2."]}, {"charges": "0/−2", "above_valence_edge_in_hse06_ev": null, "below_conduction_edge_in_hse06_ev": null, "notes_on_hse06": ["Here there is no value, as a carrier is spread over the cell at charge −2."]}], "states_in_hse06": [{"charge": "0", "unpaired_electrons": 0, "lowest_of_the_charges_tried_at_fermi_levels": "throughout the gap", "unpaired_electrons_tried_in_either_method": [0], "starts": {"HSE06": 1, "r²SCAN": 1}, "largest_force_ev_per_angstrom": 0.017}, {"charge": "−1", "unpaired_electrons": 1, "carriers": "some spread over the cell", "atoms_with_most_spin": [{"atom": "Sn77", "spin": 0.04, "bonds": "O at 2.01, O at 2.03, O at 2.05, O at 2.14, O at 2.15 Å"}], "unpaired_electrons_tried_in_either_method": [1], "starts": {"HSE06": 6, "r²SCAN": 11}, "largest_force_ev_per_angstrom": 0.015}, {"charge": "−2", "unpaired_electrons": 0, "carriers": "some spread over the cell", "unpaired_electrons_tried_in_either_method": [0], "starts": {"HSE06": 1, "r²SCAN": 26}, "largest_force_ev_per_angstrom": 0.014, "relaxed_positions_of_atoms_that_moved_over_0.15_angstrom": {"O25": [8.45, 2.48, 1.95]}}]}